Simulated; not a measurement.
{"compound": "Fe(C14H14O2)", "formula": "C14H14FeO2", "g_per_mol": 270.1, "ligands_with_charges_guessed_from_their_bond_lengths": {"C14H14O2": "c1cc2[c-](c1)COCc1ccc[c-]1COC2, bound by 10 C"}, "crystal": "The start is a measured structure (Geib et al., 1992, doi:10.1107/S0108270191004250; COD 2001091). As it's used here, it's in P2_1/c and is made of molecules, with 8 C14H14FeO2 in a primitive cell.", "method": "Plane-wave PAW DFT in VASP 6.6.1, at 520 eV, without spin–orbit coupling. rev-vdW-DF2 relaxed the crystal, with its cell and in its starting symmetry unless a mode at Γ proved clearly unstable, and the free molecule. r²SCAN-D4, r²SCAN+rVV10 and, in all but the dearest crystals, PBE0-D4 are single points on those structures. The compound is taken to stay this crystal and to evaporate whole: melting, other crystal forms, the loss of a ligand and decomposition weren't calculated, so a value doesn't show that it can be sublimed. Each molecule is in a cube that keeps it over 9 Å from its images, with a dipole correction. The crystal's k-mesh is 2×2×1 for its energies, in a primitive cell of 11.8×12.7×14.3 Å, and repeats over at least 10.5 Å for its relaxation. PBE0's exact exchange is cut off at 7 Å in both phases. No larger or smaller molecule was tried in the vapour. Its vibrations weren't calculated, so it has no vapour pressure, and the crystal's stability is untested.", "known_errors": ["In a check against measurements, rev-vdW-DF2 met our marks for enthalpies and temperatures, but missed our mark for changes between like compounds. They're mostly halides, carbonyls, cyclopentadienyls and β-diketonates, with no amide or alkoxide. Some vibrations, single points and gases' shapes were redone after its first scores.", "On 69 measured crystals the enthalpy's mean error was 13% in rev-vdW-DF2, 13% in r²SCAN-D4, 19% in r²SCAN+rVV10 and 11% in PBE0-D4, with biases of +8%, +3%, +17% and +3%. Part of that is the measurements', as two of one compound differ by 13% on average, in the 39 that have several. In rev-vdW-DF2 the change between 92 like pairs was off by 14 kJ/mol (81% of its mean size), with the right sign in 40 of the 53 changes of 10 kJ/mol or more.", "On 29, the kelvins at which a measured pressure is reached were off by 8%, 12%, 8% and 12%, in that order of methods, and the pressures by a mean 1.0, 1.6, 1.0 and 1.7 powers of ten. For the 16 metal-organics, hypothetical packings included, log10 of the calculated pressure over the measured one averaged +1.2, +1.9, +0.1 and +2.4, and 9 M(acac)3's entropies of sublimation were 12 to 20% too high, which r²SCAN+rVV10's high enthalpies offset.", "Hypothetical packings were off by 24% in 25 enthalpies and 15% in 6 temperatures, in rev-vdW-DF2. The worst temperature, ZrBr4's, was off by -44%.", "A second DFT program, our DFT code, repeated 44 early crystals' static energies on the same structures. It differed by a mean 1.5% in r²SCAN+rVV10, but was always lower in rev-vdW-DF2: by 4 to 7% for compounds with carbon, and by up to 18% for halides.", "In small crystals, 680 eV (six tested) or finer grids (five) moved the static energies by 0.6% at most. Another 3 Å on the least vacuum and the mesh's least repeat (eleven) moved them by up to 0.3%, or 2% in SbI3. A larger cell for the vibrations moved six crystals' entropies by up to 1.6%, and their lowest optical modes by up to 7%, but in 39 whose first cell had forces of over 0.04 eV/Å it moved the entropy by up to 6%, and in 17 of those a low mode by 10 to 58%. ", "For a random 30 early molecules of over 35 atoms, a longer search of the gas's shapes, from another seed, gained at most 0.6 kJ/mol (0.3% of the static energy). "], "spin": {"net_unpaired_electrons": "0", "about": "No other spin of the crystal's own molecule was calculated."}, "sublimation": [{"change": "Fe(C14H14O2), crystal → Fe(C14H14O2), gas", "static_energy_kJ_per_mol": {"rev-vdW-DF2": 110.7, "r²SCAN-D4": 100.6, "r²SCAN+rVV10": 118.3, "PBE0-D4": 95.3, "range": "23.0 kJ/mol, 22% of their mean size"}, "enthalpy_at_298_K_kJ_per_mol_guessed_as_2RT_less": {"rev-vdW-DF2": 105.8, "r²SCAN-D4": 95.6, "r²SCAN+rVV10": 113.4, "PBE0-D4": 90.3, "range": "23.1 kJ/mol, 23% of their mean size"}}], "parts_of_the_first_static_energy_kJ_per_mol": {"parting_the_rigid_molecules_in_rev-vdW-DF2": 112.6, "their_relaxing_in_the_gas_in_rev-vdW-DF2": -1.9, "the_D4_term_of_r²SCAN-D4": 62.4, "the_D4_term_of_PBE0-D4": 103.0}, "in_rev-vdW-DF2": {"mean_bonds_Å": {"measured": {"Fe–C": 2.028}, "relaxed_crystal": {"Fe–C": 2.024}, "gas": {"Fe–C": 2.02}}, "crystal": {"density_g_per_cm3": 1.706, "short_contacts_between_molecules_Å": {"O···H": 2.31, "C···H": 2.65, "H···H": 2.15, "Fe···C": 4.08}, "space_group": "P2_1/c", "hall_symbol": "-P 2ybc", "cell_Å_and_degrees": [12.698, 11.841, 17.173, 90.0, 125.44, 90.0], "fractional_sites": "Fe 0.3069 0.7928 0.4087; Fe 0.7101 0.7023 0.2748; O 0.3132 0.5173 0.4110; O 0.1469 0.6980 0.1874; O 0.8256 0.9025 0.4379; O 0.8635 0.5885 0.4867; C 0.3821 0.5612 0.3737; C 0.2610 0.7600 0.2143; C 0.1815 0.5581 0.3614; C 0.0637 0.7566 0.2058; C 0.4903 0.8566 0.4706; C 0.2025 0.8495 0.4587; C 0.4938 0.7370 0.4835; C 0.4074 0.8799 0.3701; C 0.2230 0.7300 0.4713; C 0.1378 0.8740 0.3592; C 0.4127 0.6849 0.3910; C 0.3588 0.7740 0.3200; C 0.1715 0.6799 0.3796; C 0.1184 0.7697 0.3095; C 0.6866 0.9031 0.3750; C 0.7544 0.6543 0.4672; C 0.8880 0.9024 0.3892; C 0.9525 0.6517 0.4761; C 0.5171 0.6640 0.1979; C 0.8026 0.6681 0.2113; C 0.5398 0.7822 0.2198; C 0.5892 0.6029 0.2865; C 0.8107 0.7857 0.2343; C 0.8579 0.6048 0.2979; C 0.6273 0.7947 0.3220; C 0.6581 0.6828 0.3636; C 0.8701 0.7956 0.3355; C 0.8996 0.6826 0.3750; H 0.4729 0.5122 0.4116; H 0.3265 0.5427 0.2963; H 0.3021 0.7107 0.1835; H 0.2332 0.8443 0.1795; H 0.1297 0.5432 0.2838; H 0.1382 0.5050 0.3886; H 0.0374 0.8406 0.1708; H 0.9752 0.7047 0.1692; H 0.5421 0.9182 0.5279; H 0.2281 0.9113 0.5140; H 0.5471 0.6928 0.5518; H 0.3823 0.9630 0.3363; H 0.2715 0.6840 0.5387; H 0.1088 0.9575 0.3264; H 0.6561 0.9211 0.4223; H 0.6529 0.9736 0.3230; H 0.7085 0.6011 0.4923; H 0.7898 0.7326 0.5102; H 0.8543 0.9762 0.3407; H 0.9909 0.9159 0.4470; H 0.0362 0.5948 0.5049; H 0.9841 0.7288 0.5205; H 0.4569 0.6284 0.1261; H 0.7606 0.6334 0.1402; H 0.5008 0.8511 0.1681; H 0.5958 0.5113 0.2947; H 0.7740 0.8553 0.1833; H 0.8639 0.5131 0.3046"}, "gas": {"Fe(C14H14O2)": {"search": "The learned potential OrbMol-v2 relaxed 8 shaken starts, with any groups turned, and no other isomer tried. DFT relaxed the shape that it has in the crystal's start, and the potential's lowest. They ended within 0.3 kJ/mol.", "ligand_atoms_at_bonding_distance": "Fe has 10 C", "dipole_D": 1.94, "structure_Å": "Fe 0.545 0.626 0.008; O -2.680 0.289 -0.226; O -0.174 -2.568 0.129; C -2.217 -0.202 1.047; C 0.398 -2.096 1.363; C -2.030 -0.335 -1.350; C 0.587 -2.230 -1.045; C 1.027 1.611 1.745; C 1.300 1.418 -1.731; C -0.388 1.603 1.527; C 1.478 0.252 1.769; C -0.132 1.422 -1.735; C 1.737 0.069 -1.534; C -0.826 0.238 1.407; C 0.342 -0.608 1.553; C -0.595 0.075 -1.535; C 0.574 -0.773 -1.404; H -2.941 0.205 1.770; H -2.283 -1.306 1.065; H -0.182 -2.616 2.142; H 1.452 -2.433 1.438; H -2.101 -1.435 -1.257; H -2.628 -0.016 -2.218; H 1.637 -2.564 -0.919; H 0.130 -2.838 -1.843; H 1.652 2.493 1.860; H 1.943 2.288 -1.844; H -1.028 2.477 1.419; H 2.507 -0.082 1.894; H -0.773 2.297 -1.826; H 2.770 -0.269 -1.461"}}}, "run_times": ["r²SCAN single point on a molecule, to choose its spin, in VASP (31 atoms): 95 s on 16 vCPUs (Intel Xeon).", "rev-vdW-DF2 relaxation of a crystal and its cell in VASP (248 atoms): 2,153 s on 32 vCPUs (AMD EPYC).", "single points on a crystal, up to r²SCAN+rVV10, in VASP (248 atoms): 1,026 s on 32 vCPUs (AMD EPYC).", "single points on a crystal, up to PBE0, in VASP (248 atoms): 11,878 s on 32 vCPUs (AMD EPYC).", "rev-vdW-DF2 single point on a molecule in its crystal's shape, in VASP, 2 runs (31 atoms): 91 to 122 s each on 16 vCPUs (Intel Xeon).", "a search of a molecule's shapes, with the learned potential OrbMol-v2 (31 atoms): 35 s on 8 vCPUs (AMD EPYC).", "rev-vdW-DF2 relaxation of a molecule in VASP, 2 runs (31 atoms): 703 to 723 s each on 16 vCPUs (Intel Xeon).", "single points on a molecule, up to r²SCAN+rVV10, in VASP (31 atoms): 487 s on 16 vCPUs (Intel Xeon).", "single points on a molecule, up to PBE0, in VASP (31 atoms): 170 s on 16 vCPUs (Intel Xeon)."]}